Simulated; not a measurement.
{"material": "amorphous Sn₅₆In₂₀Si₁₅Ga₉ oxide", "nominal_atomic_percent": {"Ga": 3.15, "In": 7.01, "O": 64.97, "Si": 5.25, "Sn": 19.61}, "how_its_cells_were_made": "The learned potential PET-MAD-S 1.6 cooled 6 melts of about 99 atoms (starting temperature 3200 to 3600 K) at 70 to 79 K/ps, with its pressure corrected to DFT's, to 45% of their starting temperature, and then to 300 K in a few ps. VASP, in r²SCAN+rVV10 without spin, then relaxed each glass's atoms and volume at 0 K. Springs kept the hot anions from pairing. So fast a quench leaves more disorder than a real glass has, and the composition may really crystallise or unmix.", "cell": "Number 2 of 6. One cell's values scatter about the glass's.", "atoms_in_the_cell": {"Ga": 3, "In": 7, "O": 63, "Si": 5, "Sn": 19}, "structure": {"method": "A learned potential's quench, last relaxed in r²SCAN+rVV10 by our DFT code.", "cubic_cell_side_angstrom": 10.596, "positions_angstrom": {"Ga": [[2.64, 10.51, 1.33], [7.8, 9.89, 8.28], [1.35, 8.85, 3.91]], "In": [[8.66, 4.24, 0.48], [0.28, 3.97, 6.24], [7.06, 7.41, 3.14], [9.49, 6.71, 8.08], [7.94, 0.22, 1.4], [2.41, 1.27, 8.5], [1.89, 3.6, 1.09]], "O": [[6.12, 9.21, 7.95], [2.46, 7.97, 1.4], [8.46, 2.31, 1.89], [8.57, 3.51, 9.11], [10.42, 8.35, 0.81], [2.89, 2.62, 10.02], [3.79, 4.52, 8.43], [4.39, 9.93, 0.88], [9.08, 8.81, 9.12], [0.17, 9.84, 4.99], [1.67, 5.95, 7.55], [3.4, 6.24, 3.73], [6.02, 6.54, 4.77], [5.42, 1.72, 0.61], [2.46, 3.71, 3.25], [8.01, 7.48, 6.73], [6.7, 3.68, 5.92], [0.11, 7.92, 6.84], [0.37, 1.88, 2.79], [10.58, 7.68, 3.68], [5.83, 2.95, 8.39], [6.49, 0.62, 2.99], [9.16, 5.06, 6.82], [9.92, 6.13, 10.02], [6.47, 4.22, 0.36], [0.86, 5.46, 1.81], [1.79, 0.12, 10.36], [1.26, 3.47, 8.06], [2.1, 10.26, 3.06], [5.74, 3.77, 2.91], [5.77, 6.32, 1.79], [9.66, 0.44, 0.18], [7.65, 8.66, 1.55], [7.96, 9.05, 4.14], [8.62, 5.95, 1.76], [1.38, 8.1, 9.21], [9.52, 3.84, 3.84], [3.33, 4.4, 5.65], [8.15, 1.06, 8.63], [4.05, 1.57, 4.37], [1.11, 1.99, 5.53], [4.13, 7.49, 7.0], [0.31, 0.63, 8.24], [10.58, 3.22, 0.21], [8.86, 1.28, 4.36], [6.78, 10.26, 10.33], [8.6, 10.09, 6.47], [9.45, 2.46, 6.8], [5.03, 8.44, 3.06], [7.37, 6.8, 9.45], [3.06, 1.69, 1.89], [6.45, 1.11, 6.45], [3.8, 1.88, 6.99], [2.49, 8.28, 5.22], [4.54, 0.52, 9.07], [5.98, 5.55, 7.41], [2.79, 9.96, 7.41], [4.47, 7.39, 9.96], [1.99, 5.22, 10.09], [1.05, 5.27, 4.76], [4.07, 4.43, 0.98], [8.59, 6.38, 4.41], [5.28, 9.61, 5.38]], "Si": [[5.3, 0.24, 10.44], [2.16, 4.77, 8.54], [9.45, 2.34, 3.2], [5.55, 4.73, 1.63], [2.63, 4.96, 4.3]], "Sn": [[4.72, 0.01, 7.05], [8.59, 7.5, 0.28], [4.76, 3.72, 6.78], [5.68, 7.26, 8.41], [9.37, 8.3, 5.37], [4.39, 7.71, 4.87], [2.13, 7.98, 7.26], [2.12, 1.7, 3.81], [10.16, 0.78, 6.05], [7.05, 0.05, 4.86], [0.21, 9.65, 9.85], [9.85, 1.98, 9.42], [7.57, 2.62, 7.49], [4.74, 3.35, 9.98], [4.42, 7.82, 1.28], [5.0, 1.93, 2.68], [1.16, 6.84, 0.32], [10.15, 5.7, 3.3], [7.4, 5.66, 5.95]]}}, "density": {"method": "The volume that VASP's r²SCAN+rVV10 gave after the learned potential's quench.", "known_error": "It was 4% from the measured density (root mean square) in 45 oxide glasses and dense films.", "g_per_cm3": 6.16}, "thermal_conductivity": {"method": "Calculated by the harmonic theory of Allen and Feldman, in r²SCAN+rVV10 without spin, by our plane-wave PAW DFT code. That relaxed the cell's atoms again at its volume, to 0.003 eV/Å, and found its force constants by perturbation theory, at 500 eV and Γ. They were interpolated to 4×4×4 wavevectors, with the long-ranged forces of the Born charges. A mode's diffusivity sums its couplings to the others by the heat flux, and we gave that sum's delta function a Gaussian's standard deviation of 1.2 meV, which is four spacings of the lower half of the modes. The modes have Bose–Einstein statistics, and the structure is frozen at every temperature. Anharmonicity, the long free paths of sound waves, any electrons' heat and a film's interfaces are left out.", "known_error": "It usually reads low, and it failed its check on films. For about 55 bulk oxide glasses at room temperature, it gave a median 0.8 of the measured value, and 0.65 to 1.1 for eight in ten. About a quarter of those were measured as diffusivities, which we multiplied by our own heat capacities. For 19 oxide and nitride films the median was 0.8 too, but that range was 0.5 to 1.6, and it predicted the changes between one laboratory's films no better than assuming none. In–Zn and In–Ga–Zn oxides read 0.45 to 0.75, and no oxide of Hf or Zr could be checked. Other temperatures are nearly unchecked, and the cold values can be much lower still, as Si₃N₄'s was at 100 K.", "at_300_k_w_per_m_k": 0.766, "along_x_y_and_z_at_300_k_w_per_m_k": [0.809, 0.746, 0.741], "by_temperature_w_per_m_k": {"100 K": 0.415, "150 K": 0.556, "200 K": 0.652, "250 K": 0.719, "300 K": 0.766, "400 K": 0.823, "500 K": 0.855, "600 K": 0.874}}, "dielectric_response": {"method": "Perturbation theory in r²SCAN+rVV10 by our DFT code, on a shifted 2×2×2 mesh, with the ions' part from the harmonic modes at Γ. One soft mode can dominate that part in a cell.", "known_error": "These weren't themselves checked against measurements. In 356 oxide cells both constants were a median 2% above those of a method in VASP, whose static constant erred by about 25% against measured oxides. That one was 1.6 to 1.8 times too high for five of nine films with much La or Zr, and only 0.4 to 0.6 of the four highest measured constants, those of Nb₂O₅, SrTa₂O₆, LaLuO₃ and a bismuth borate.", "electronic_dielectric_constant": 4.0, "static_dielectric_constant": 13.5, "mean_born_charges_e": {"Ga": 3.08, "In": 3.46, "O": -2.03, "Si": 3.34, "Sn": 4.08}}, "run_times": ["r²SCAN+rVV10 relaxation, perturbation theory with a field and Allen–Feldman sums in our DFT code (97 atoms): 573 s on 16 vCPUs (AMD EPYC)."]}